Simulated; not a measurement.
{"formula": "K5AgCl6", "space_group": "C2/m", "property": "relaxed structure and formation energy", "method": {"name": "r²SCAN+rVV10", "program": "dft"}, "notes": ["The hull is built from a list of measured and predicted phases of these elements, in the same method. Most of those were relaxed by a learned potential and then loosely by DFT, which in a few left the potential's cell as it was.", "In our tests the cohesive energies of 22 transition metals missed by 0.4 eV per atom on average, and a compound carries its elements' errors in proportion.", "A label such as K1 counts that element's sites, in the structure's order.", "The formation energy is relative to bcc K, fcc Ag and Cl₂ molecules.", "Our list of phases has no other structure of this formula, so none was compared.", "r²SCAN+rVV10 puts Cu's and Ag's filled d levels too high, so such a compound's gap is typically 1 to 2 eV too narrow, and can close."], "values": {"formation_energy_eV_per_atom": -1.994, "energy_above_hull_meV_per_atom": 25, "cohesive_energy_eV_per_atom": 3.3, "band_gap_eV": 3.88, "gap_is_direct": false, "least_direct_gap_eV": 3.93, "density_g_per_cm3": 2.52, "volume_Å3_per_atom": 28.35, "magnetic_order": "none", "dimensions_of_bonding": 3, "is_polar": false, "nearest_neighbours_Å": {"Ag–Cl": 2.84, "K–Cl": 3.04}, "neighbours": {"K1": "6 Cl (4 at 3.04 and 2 at 3.26 Å) [KCl₆ octahedron, angles 84 to 96°]", "K2": "6 Cl (2 at 3.04, 2 at 3.07 and 2 at 3.18 Å) [KCl₆ octahedron, angles 83 to 93°]", "K3": "6 Cl (2 at 3.06 and 4 at 3.07 Å) [KCl₆ octahedron, angles 83 to 94°]", "Ag": "6 Cl (2 at 2.84 and 4 at 2.89 Å) [AgCl₆ octahedron]", "Cl1": "1 Ag at 2.84 Å and 5 K (4 at 3.07 and 1 at 3.26 Å)", "Cl2": "1 Ag at 2.89 Å and 5 K at 3.04 to 3.18 Å"}, "lowest_mixture_of_other_formulas": [{"formula": "KCl", "space_group": "Fm-3m", "share_of_atoms": 0.833, "formation_energy_eV_per_atom": -2.288, "structure_is_from": "the Materials Project"}, {"formula": "AgCl", "space_group": "Fm-3m", "share_of_atoms": 0.167, "formation_energy_eV_per_atom": -0.673, "structure_is_from": "the Materials Project"}], "energy_above_that_mixture_meV_per_atom": 25}, "structure": {"cell": {"a": 7.469, "b": 12.961, "c": 7.455, "beta": 109.49}, "sites": [["K", "2a", 0, 0, 0], ["K", "4g", 0, 0.3308, 0], ["K", "4h", 0, 0.1664, 0.5], ["Ag", "2d", 0, 0.5, 0.5], ["Cl", "4i", 0.2692, 0, 0.735], ["Cl", "8j", 0.2628, 0.1574, 0.2609]], "relaxed_in": "r²SCAN+rVV10", "before_relaxation": {"source": "a calculated one from the Alexandria database", "space_group": "C2/m", "cell": {"a": 7.62, "b": 13.397, "c": 7.606, "beta": 108.53}, "sites": [["K", "2a", 0, 0, 0], ["K", "4g", 0, 0.3344, 0], ["K", "4h", 0, 0.1702, 0.5], ["Ag", "2d", 0, 0.5, 0.5], ["Cl", "4i", 0.2829, 0, 0.714], ["Cl", "8j", 0.2487, 0.1628, 0.2477]]}}, "notes_on_the_results": {"notes": ["DFT reaches this structure both by itself and after a learned potential has taken the relaxation's first steps. No distortion of lower symmetry was looked for, except any that an order of spins or orbitals brings, so the crystal may be unstable against one.", "The relaxed crystal is itself among the listed phases, one from Alexandria.", "No moments survive from a start with parallel spins.", "The band gap is indirect, from the zone-boundary point k = (0, 0, 0.5) to Γ. The least direct gap lies at Γ. Here k is in the reciprocal axes of the conventional cell."], "on_the_method": {"known_error": "On compounds with a large volume per atom in our tests, it missed measured formation enthalpies by 0.06 eV per atom and volumes by 1.7% on average. Its competing phases and elements may have used any of our builds. Put on one zero, their energies agreed within 0.13 meV per atom in nine of ten, but about one magnetic run in fifty ended in another state."}}, "run_times": {"relaxation_and_ground_state": ["The learned potential PET-MAD, first guess at the structure, which DFT may not use (12 atoms): 12 s on 4 vCPUs (AMD EPYC).", "r²SCAN+rVV10 single point, 2 runs (12 atoms, 3×3×3 k-mesh, spin-polarised): 16 to 17 s each on 4 vCPUs (Intel Xeon).", "r²SCAN+rVV10 single point (12 atoms, 5×5×5 k-mesh): 7 s on 16 vCPUs (Intel Xeon).", "r²SCAN+rVV10 relaxation, 2 runs (12 atoms, 3×3×3 k-mesh, 5 steps): 8 to 10 s each on 16 vCPUs (Intel Xeon).", "r²SCAN+rVV10 single point with band energies, 2 runs (12 atoms, 3×3×3 k-mesh): 9 s (bands at 76 k-points) and 12 s (bands at 45 k-points) on 16 vCPUs (Intel Xeon).", "Together these used 15 vCPU-minutes."]}}